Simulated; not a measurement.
{"formula": "GaAlSb2", "space_group": "I-42d", "property": "point defect", "of": {"defect": "Mg on Al's site"}, "method": {"name": "HSE06 supercell at one k-point, with the atoms held where r²SCAN+rVV10 left them after a search in PBEsol, and corrected for its size", "program": "VASP 6.6.1, with our DFT code for the band gap and the permittivities, and pydefect 0.10.1 for the correction", "known_error": "Only two deep acceptors' levels were checked, which were 0.06 and 0.13 eV deeper than measured."}, "notes": ["Charges from +1 to −1 were calculated, in a supercell of 48 atoms whose images lie 11.5 Å apart. There, at one mean-value k-point, away from Γ, VASP relaxed six defect structures with PBEsol, and then, with r²SCAN+rVV10, the best at each charge that the defect held. A relaxation stops, often at its first step in the second functional, once it is predicted to gain under 4 meV more in the first or 8 meV in the second, and that gain is counted. One that runs out of steps may have up to 50 meV left. The size correction (after Kumagai and Oba) uses a static permittivity of 13.4 to 13.5 by axis.", "Only the nearest neighbours are listed, so longer bonds may be left out.", "A shallow level's depth isn't the hybrid's own, since the model takes its mass and permittivity from the study in r²SCAN.", "The remaining notes are on the crystal's structure and ground state.", "Without spin–orbit coupling, a narrow gap in r²SCAN+rVV10 of a compound of Sb, Te, Hg or Tl can be too wide as well as too narrow.", "With spin–orbit coupling a gap in r²SCAN+rVV10 is usually too narrow, so it needn't be nearer the real one than the gap without."], "caution": "Some of these results are doubtful; see the notes after them.", "values": {"host_band_gap_eV": 1.42, "stable_charges": [0, -1], "transition_levels": [{"charges": "0/-1", "above_valence_band_eV": 0.02, "below_conduction_band_eV": 1.39, "kind": "shallow acceptor"}]}, "structure": {"cell": {"a": 6.141, "c": 12.228}, "sites": [["Ga", "4a", 0, 0, 0], ["Al", "4b", 0, 0, 0.5], ["Sb", "8d", 0.2476, 0.25, 0.125]], "relaxed_in": "r²SCAN+rVV10", "starting_structure": "a calculated one from the Alexandria database"}, "ground_state": {"method": "r²SCAN+rVV10", "program": "our DFT code", "energy_above_hull_meV_per_atom": 3, "magnetic_order": "none"}, "notes_on_the_results": {"notes": ["VASP then ran HSE06 on two of the defect's structures and on the perfect cell, with the atoms held. Those are the states that were stable in r²SCAN or might become so, and the hybrid hasn't tested any other charge. The valence-band top is the perfect cell's highest level, moved by r²SCAN's step from its k-point to the true top, and the gap of 1.4 eV is HSE06's by our DFT code. These values leave out spin–orbit coupling, which narrows the ground state's gap by 0.21 eV.", "As the Fermi level rises through the gap, the defect's charge goes from 0 to −1. (0/−1) is shallow: no deeper state of its hole was found, and a hydrogen-like model with a calculated band mass of 0.32 free-electron masses binds it by roughly 0.024 eV. No positive state was found to be stable in the gap.", "Counting from the valence-band top, the study from r²SCAN+rVV10's energies, in the same gap, has (0/−1) shallow, about 0.024 eV from the valence-band top by a hydrogen-like model.", "At a charge of −1, it has 4 Sb at 2.74 Å, where Al had 4 Sb at 2.66 Å.", "In HSE06 some of the charge is in a band at a charge of 0, so that state is left out.", "These further numbers aren't settled. A state at a charge of 0 isn't counted, since some of the charge is in a band. If it is counted, then by HSE06's own states, at 0 and −1, (0/−1) lies 0.12 eV above the valence-band top. The energy of so spread a hole depends on the cell. At its one k-point, the perfect crystal's highest filled level lies 0.20 eV below the valence-band top, and the hole gains up to 0.09 eV by exchange with itself."]}, "run_times": {"this_property": ["Our DFT code, r²SCAN single point, 2 runs (8 atoms): 7 s (36 k-points) and 7 s (200 k-points) on 4 vCPUs (AMD EPYC).", "Our DFT code, r²SCAN single point with band energies, 3 runs (8 atoms): from 7 s (75 k-points, bands at 4 k-points) to 10 s (36 k-points, bands at 49 k-points) on 4 vCPUs (AMD EPYC), summing to 25 s.", "Our DFT code, HSE06 single point with band energies (8 atoms, 75 k-points, bands at 5 k-points): 89 s on 16 vCPUs (AMD EPYC).", "Our DFT code, r²SCAN DFPT Γ-point phonons, permittivity and Born charges with their ground state (8 atoms, 5×5×5 k-mesh, 9×9×9 k-mesh for the density and further k-points of its own for the field's response): 80 s on 16 vCPUs (AMD EPYC).", "pydefect, finite-size charge corrections, 6 runs: 2 to 3 s each on 4 vCPUs, summing to 13 s.", "Its runs, timed or not, include those on the perfect crystal, and the semilocal search for the defect's structures."]}}